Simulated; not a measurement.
{"formula": "Rb2CaUSe4", "space_group": "P2/m", "property": "orbital make-up of the electronic states", "method": {"name": "r²SCAN+rVV10, with Löwdin's projections of the states", "program": "our DFT code", "known_error": "In our tests on 61 crystals, our DFT code and VASP agreed within 0.05 eV on a centre and 1 point on a share nine times in ten, but another choice of orbitals often changes a share by 10 to 60% of itself, and typically moves a centre by 0.1 eV, or by 0.3 for an early metal's d and 0.7 for a metal's p."}, "notes": ["Our DFT code projects the states on free atoms' orbitals, made orthogonal by Löwdin's method, and our own script averages over energy, so counts and shares are approximate.", "A shell's centre is the mean energy of the middle 80% of its filled states, over all its element's atoms, and its marks are the means around their 10% and 90% points. Its count includes its share of the bonds, so a formally empty shell has one too.", "Energies are from the valence-band top, and states are counted down to −12 eV, or −17 for Rb 4p, U 6d and Se 4p. A shell may have gaps between its marks, so its centre is a mean and needn't be a level. Weight in a distant band can pull a mark far out, and the centre too.", "In reality the 5f states of U are much changed by spin–orbit coupling and by correlation, which are left out, so their figures are only a rough guide.", "The shares of the highest filled and the lowest empty state are means over any states that are degenerate with them. Those within 0.3 eV can differ, since a flatter band nearby can outweigh that state.", "The rest of the states lies in shells that aren't named, such as most elements' outer s, or in no orbital, as between the atoms. Most metals' empty p shells aren't projected on, so their neighbours' counts and shares take in part of that weight.", "The empty d shell of Ca is projected on for the shares, and not for the counts.", "The d shells of Ca and U are wide enough to take in part of the neighbours' states, so their weight in the filled states can be too high.", "These states are calculated without spin–orbit coupling, which would split Rb 4p and Se 4p, and could mix or swap the make-up of the band edges.", "The remaining notes are on the crystal's structure and ground state.", "A partly filled 5f shell has several states in r²SCAN, and a calculation can end in one that is up to 0.1 eV per atom above the lowest, with another gap and another ranking of the magnetic orders.", "The ground state's moments on uranium are the spins alone, without the orbital moments that spin–orbit coupling brings. The real moments on uranium, and their order, may be quite different, or they may vanish.", "r²SCAN puts the filled 5f levels of uranium too high and the empty ones too low, so the real gap may be much wider than r²SCAN's.", "The ground state's two gaps alone don't show whether spin–orbit coupling has inverted the bands.", "With spin–orbit coupling a gap in r²SCAN+rVV10 is usually too narrow, unless the bands are inverted, so it needn't be nearer the real one than the gap without.", "r²SCAN+rVV10 can choose the wrong magnetic order, or give one to a crystal that really has none."], "caution": "The crystal's structure or ground state is in some doubt; see the notes after the results.", "structure": {"cell": {"a": 7.348, "b": 4.317, "c": 8.228, "beta": 107.41}, "sites": [["Rb", "1a", 0, 0, 0], ["Rb", "1e", 0.5, 0.5, 0], ["Ca", "1f", 0, 0.5, 0.5], ["U", "1g", 0.5, 0, 0.5], ["Se", "2m", 0.2478, 0, 0.6972], ["Se", "2n", 0.2761, 0.5, 0.3017]], "relaxed_in": "r²SCAN+rVV10", "starting_structure": "a calculated one from the Alexandria database"}, "values": {"filled_shells": {"Rb 4p": {"electrons_per_atom": 6.0, "centre_eV": -11.43, "lower_mark_eV": -12.0, "upper_mark_eV": -11.1}, "U 6d": {"electrons_per_atom": 2.3, "centre_eV": null, "lower_mark_eV": null, "upper_mark_eV": -2.2}, "U 5f": {"electrons_per_atom": 2.9, "centre_eV": -0.92, "lower_mark_eV": -2.2, "upper_mark_eV": -0.3}, "Se 4p": {"electrons_per_atom": 4.9, "centre_eV": -2.37, "lower_mark_eV": -3.5, "upper_mark_eV": -1.6}}, "shares_within_0.3_eV_of_the_valence_band_top_percent": {"U 5f": 80, "Se 4p": 15, "U 6d": 3, "the rest": 2}, "shares_within_0.3_eV_of_the_conduction_band_bottom_percent": {"U 5f": 79, "Se 4p": 14, "Ca 3d": 3, "the rest": 4}, "shares_of_the_highest_filled_state_percent": {"U 5f": 78, "Se 4p": 21, "the rest": 1}, "shares_of_the_lowest_empty_state_percent": {"U 5f": 82, "Se 4p": 10, "Ca 3d": 5, "the rest": 3}, "other_spins_edge_below_the_valence_band_top_eV": 1.17, "other_spins_edge_above_the_conduction_band_bottom_eV": 0.94, "top_and_bottom_have_opposite_spins": false}, "ground_state": {"method": "r²SCAN+rVV10", "program": "our DFT code", "energy_above_hull_meV_per_atom": 0, "magnetic_order": "ferromagnetic", "kind_of_order_is_decided_in_this_method": false}, "notes_on_the_results": {"notes": ["Part of U 6d lies far down, among the s bands, which pull its lower mark down to −12.6 eV, and can pull its centre too, which comes out at −4.20 eV, so neither is given as a value.", "The highest energy at which Rb 4p holds most of the states is −10.87 eV, and the next band begins 6.80 eV above that.", "The remaining notes are on the crystal's structure and ground state.", "The magnetic order is undecided, since the states that were compared may fill their orbitals differently."]}, "run_times": {"this_property": ["Our DFT code, r²SCAN+rVV10 single point with density of states, 4 runs (8 atoms, 728-point k-mesh for the density of states, spin-polarised): from 1.9 min (112 k-points) to 7.7 min (360 k-points) on 16 vCPUs, summing to 16 min.", "Of these, the runs added for the analysis of the shells (methods run: r²SCAN+rVV10) used 95 vCPU-minutes.", "Of these, the runs added for the analysis of the band edges (methods run: r²SCAN+rVV10) used 2.7 vCPU-hours.", "A calculation may also rest on runs that weren't added for it."]}}